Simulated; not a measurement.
{"formula": "Rb2Ag2ZrSe2S2", "space_group": "C2", "property": "spin–orbit splittings at the band edges", "method": {"name": "r²SCAN with spin–orbit coupling", "program": "dft", "known_error": "In our tests on 11 semiconductors with no atom heavier than tellurium, r²SCAN's split-off energies were typically 5% under the measured ones (in Carrier and Wei, arXiv:cond-mat/0403409), while its gaps are usually too narrow, and its spin splittings have had only one test against measurement (Sakano et al., arXiv:1205.3005)."}, "notes": ["The bands, and so the gap, were made self-consistent with spin–orbit coupling, with no atom moved.", "Coordinates of k are in the reciprocal axes of the conventional cell.", "The remaining notes are on the crystal's structure and ground state.", "r²SCAN+rVV10 puts Cu's and Ag's filled d levels too high, so such a compound's gap is typically 0.6 to 1.1 eV too narrow, and can close."], "structure": {"cell": {"a": 6.116, "b": 13.592, "c": 6.098, "beta": 91.16}, "sites": [["Rb", "4c", 0.2544, 0, 0.2669], ["Ag", "2a", 0, 0.7403, 0], ["Ag", "2b", 0, 0.2419, 0.5], ["Zr", "2a", 0, 0.244, 0], ["Se", "4c", 0.2421, 0.3551, 0.2399], ["S", "4c", 0.2226, 0.1376, 0.7771]], "relaxed_in": "r²SCAN+rVV10", "starting_structure": "a calculated one from the Open Quantum Materials Database"}, "values": {"r²SCAN_gap_without_the_coupling_eV": 2.28, "r²SCAN_gap_with_the_coupling_eV": 2.27, "valence_top_at": "near k = (0.5, 0, −0.5)", "conduction_bottom_at": "Γ", "valence_spin_splitting_meV": 19, "conduction_spin_splitting_meV": 0, "conduction_spin_splitting_coefficient_α_eV_Å": "under 0.05"}, "ground_state": {"method": "r²SCAN+rVV10", "program": "dft", "energy_above_hull_meV_per_atom": 33, "magnetic_order": "none"}, "notes_on_the_results": {"notes": ["Without the coupling, neither edge is a threefold level that lies clear of the other bands, so no split-off energy is given.", "Spins at the valence edge: the band's two branches lie 19 meV apart, with their spins along [1 0 3]. The edge is a valley away from the k-points at which time reversal makes them meet, so it has no linear coefficient. Of such points the band comes nearest to the edge at the zone-boundary point k = (0.5, 0.5, −0.5), 8.3 meV lower, near which its branches part by 2αk, with α of 0.08 eV Å roughly along [3 3 −1], under 0.05 along [1 0 3], and next to nothing at right angles to both.", "Spins at the conduction edge: the band's two branches lie within 1 meV of each other. Near Γ they have no splitting that is linear in k, or one with a coefficient under 0.05 eV Å. The fit gives about 0.047, which is too small to be resolved here."]}, "run_times": {"this_property": ["r²SCAN single point, 2 runs (9 atoms): 17 s (36 k-points) and 30 s (144 k-points) on 4 vCPUs (Intel Xeon).", "r²SCAN single point with band energies, 2 runs (9 atoms, 36 k-points): 26 s (bands at 42 k-points) and 38 s (bands at 91 k-points) on 4 vCPUs (Intel Xeon).", "r²SCAN+SOC single point with band energies (9 atoms, 36 k-points, with a search for the band edges over many further k-points): 51 s on 16 vCPUs (Intel Xeon).", "Together these used 21 vCPU-minutes."]}}